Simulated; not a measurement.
{"formula": "Hg3In4I4", "space_group": "P-1", "property": "orbital make-up of the electronic states", "method": {"name": "r²SCAN+rVV10, with Löwdin's projections of the states", "program": "our DFT code", "known_error": "In our tests on 61 crystals, our DFT code and VASP agreed within 0.05 eV on a centre and 1 point on a share nine times in ten, but another choice of orbitals often changes a share by 10 to 60% of itself, and typically moves a centre by 0.1 eV, or by 0.3 for an early metal's d and 0.7 for a metal's p."}, "notes": ["Our DFT code projects the states on free atoms' orbitals, made orthogonal by Löwdin's method, and our own script averages over energy, so counts and shares are approximate.", "A shell's centre is the mean energy of the middle 80% of its filled states, over all its element's atoms, and its marks are the means around their 10% and 90% points. Its count includes its share of the bonds, so a formally empty shell has one too.", "Energies are from the valence-band top, and states are counted down to −17 eV. A shell may have gaps between its marks, so its centre is a mean and needn't be a level. Weight in a distant band can pull a mark far out, and the centre too.", "The shares of the highest filled and the lowest empty state are means over any states that are degenerate with them. Those within 0.3 eV can differ, since a flatter band nearby can outweigh that state.", "The rest of the states lies in shells that aren't named, such as most elements' outer s, or in no orbital, as between the atoms. Most metals' empty p shells aren't projected on, so their neighbours' counts and shares take in part of that weight.", "These states are calculated without spin–orbit coupling, which would split Hg 5d, I 5p and In 5p."], "caution": "The crystal's structure or ground state is in some doubt; see the notes after the results.", "values": {"filled_shells": {"Hg 5d": {"electrons_per_atom": 10.0, "centre_eV": -6.49, "lower_mark_eV": -6.9, "upper_mark_eV": -6.0}, "In 5s": {"electrons_per_atom": 1.8, "centre_eV": -3.72, "lower_mark_eV": -6.5, "upper_mark_eV": -0.7}, "In 5p": {"electrons_per_atom": 1.4, "centre_eV": null, "lower_mark_eV": null, "upper_mark_eV": -1.4}, "I 5p": {"electrons_per_atom": 5.2, "centre_eV": -2.68, "lower_mark_eV": -4.9, "upper_mark_eV": -1.2}}, "shares_within_0.3_eV_of_the_valence_band_top_percent": {"In 5s": 43, "I 5p": 24, "In 5p": 9, "Hg 5d": 1, "the rest": 23}, "shares_within_0.3_eV_of_the_conduction_band_bottom_percent": {"In 5p": 66, "I 5p": 7, "In 5s": 4, "Hg 5d": 1, "the rest": 22}, "shares_of_the_highest_filled_state_percent": {"In 5s": 47, "I 5p": 25, "In 5p": 7, "the rest": 20}, "shares_of_the_lowest_empty_state_percent": {"In 5p": 77, "I 5p": 3, "In 5s": 2, "Hg 5d": 1, "the rest": 16}}, "structure": {"cell": {"a": 6.61, "b": 6.644, "c": 9.399, "alpha": 71.82, "beta": 78.9, "gamma": 74.02}, "sites": [["Hg", "1a", 0, 0, 0], ["Hg", "2i", 0.3866, 0.0793, 0.1382], ["In", "2i", 0.1835, 0.5381, 0.198], ["In", "2i", 0.3353, 0.7409, 0.4507], ["I", "2i", 0.1898, 0.1791, 0.5464], ["I", "2i", 0.2587, 0.5499, 0.8209]], "relaxed_in": "r²SCAN+rVV10", "starting_structure": "a calculated one from the Alexandria database"}, "ground_state": {"method": "r²SCAN+rVV10", "program": "our DFT code", "energy_above_hull_meV_per_atom": 45, "magnetic_order": "none"}, "notes_on_the_results": {"notes": ["Part of In 5p lies far down, among the s bands, which pull its lower mark down to −11.3 eV, and can pull its centre too, which comes out at −4.06 eV, so neither is given as a value.", "The remaining notes are on the crystal's structure and ground state.", "At its size, the gap in r²SCAN+rVV10 is typically 20 to 40% too narrow, by our tests, and can be under half the real one."]}, "run_times": {"this_property": ["Our DFT code, r²SCAN+rVV10 single point with density of states (11 atoms, 100 k-points, 567-point k-mesh for the density of states): 1.8 min on 16 vCPUs (Intel Xeon)."]}}